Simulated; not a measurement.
{"formula": "Mg2PdPt5", "space_group": "Pbam", "property": "electric field gradients and quadrupole couplings", "method": {"name": "r²SCAN", "program": "our DFT code", "known_error": "These runs use's own PAW data, which differ from the ground state's."}, "notes": ["The gradients are for atoms at rest. Vzz is the tensor's principal value of largest size. A coupling is the size of eQVzz/h, for the isotope's tabulated quadrupole moment Q (Stone, IAEA, INDC(NDS)-0833, 2021). A site's number counts its element's sites in the structure's order.", "Spin–orbit coupling is left out, which can move the gradients at and beside Pt. In our tests it moved some heavy elements' by next to nothing, and Bi's in Bi₂Se₃ by over half."], "caution": "Some of these results are doubtful; see the notes after them.", "structure": {"cell": {"a": 5.557, "b": 11.108, "c": 3.932}, "sites": [["Mg", "4g", 0.2441, 0.1236, 0], ["Pd", "2b", 0, 0, 0.5], ["Pt", "2d", 0, 0.5, 0.5], ["Pt", "4g", 0.245, 0.3736, 0], ["Pt", "4h", 0.0084, 0.7491, 0.5]], "relaxed_in": "r²SCAN", "starting_structure": "a calculated one from the Alexandria database"}, "values": {"sites": {"Mg": {"Vzz_1e21_V_per_m2": 0.11, "asymmetry": 0.6, "isotope": "25Mg", "quadrupole_coupling_size_MHz": 0.507, "highest_NQR_line_MHz": 0.143}, "Pd": {"Vzz_1e21_V_per_m2": -3.58, "asymmetry": 0.17, "isotope": "105Pd", "quadrupole_coupling_size_MHz": 57.1, "highest_NQR_line_MHz": 17.0}, "Pt1": {"Vzz_1e21_V_per_m2": -7.59, "asymmetry": 0.55, "Vzz_axis": "at 43° to its shortest bond (to Pt)"}, "Pt2": {"Vzz_1e21_V_per_m2": -8.58, "asymmetry": 0.36, "Vzz_axis": "along c"}, "Pt3": {"Vzz_1e21_V_per_m2": -8.05, "asymmetry": 0.13, "Vzz_axis": "at 45° to its shortest bond (to Pt)"}}}, "ground_state": {"method": "r²SCAN", "program": "our DFT code", "energy_above_hull_meV_per_atom": 1, "magnetic_order": "none"}, "notes_on_the_results": {"notes": ["By Löwdin's projections in our DFT code, Pt1's d orbitals hold 9.11 electrons, and dxy + dx²−y² − (dxz + dyz)/2 − dz² is +0.13, with z along the axis of Vzz; Pt2's d orbitals hold 9.12 electrons, and dxy + dx²−y² − (dxz + dyz)/2 − dz² is +0.13, with z along the axis of Vzz; Pt3's d orbitals hold 9.10 electrons, and dxy + dx²−y² − (dxz + dyz)/2 − dz² is +0.14, with z along the axis of Vzz. These counts move charge from anions to cations, so they compare only between sites with like neighbours, and to about 0.03 electron. A positive imbalance makes Vzz more positive, but uneven p orbitals, which aren't counted, often outweigh it.", "The gradient at Pd, Pt1, Pt2 and Pt3 is what is left of large parts that cancel. In our repeats of gradients over 0.3 × 10²¹ V/m² that passed our other checks, our DFT code's and VASP's sizes differed by over a quarter at 3 of 36 sites of Pd.", "At Mg and Pd, a coarser mesh of k-points may change the gradient by up to a quarter, or by 0.04 × 10²¹ V/m² where it is small.", "We haven't compared a gradient at Pt1, Pt2 and Pt3 with measurement, so the known error doesn't cover it."]}, "run_times": {"this_property": ["Our DFT code, r²SCAN single point with electric field gradients (16 atoms, 704 k-points): 2.9 min on 4 vCPUs (Intel Xeon).", "Our DFT code, r²SCAN single point with electric field gradients on a coarser k-mesh as a check (16 atoms, 378 k-points): 88 s on 4 vCPUs (Intel Xeon).", "Our DFT code, r²SCAN single point (16 atoms, 378 k-points): 19 s on 16 vCPUs (AMD EPYC).", "Together these used 23 vCPU-minutes."]}}